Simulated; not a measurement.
{"what": "The least recoil energy that knocks HfF₂(OH₂) off a surface, as in sputtering and in the ion step of plasma atomic layer etching", "surface": "bare amorphous HfO₂, then modified (added HF: 9 in the cell, or 7.5 per nm²)", "kick": "It's given to the group HfF₂(OH₂), led by its Hf, along the outward normal. All its atoms get the same velocity, whereas a real collision usually hits one. Of a recoil of the Hf alone, only 76% would be the motion of the group as a whole, so its threshold could be quite different.", "series": "Other records change the material, its ending, the modifier, its coverage, the kicked atoms or the angle.", "method": "Born–Oppenheimer molecular dynamics in plane-wave PAW DFT, with r²SCAN in VASP, a cutoff of 400 eV and no dipole correction. It has Γ alone, Gaussian smearing of 0.08 eV, whose free energy it follows, and the PAW files F, H, Hf_pv and O.", "search": "The kicked atoms are given one common velocity, and the rest start still, at 0 K. Velocity Verlet moves them on VASP's forces, with no thermostat and a time step that keeps each move under about 0.1 Å. As bonds stretch, the electrons are solved again from spin-polarised starts, and a lower state is taken. A trial near the threshold then goes back to about where that state became the lower. The energy that it still gains is added to the outward motion of the kicked atoms and their ligands. A trial ends once the leading atom has turned back, or has come clear, with whatever it carries, by 2.5 Å more than the covalent radii's sum and at least 4 Å, or by 0.8 Å less once it's over the whole slab and pulled by under 0.2 eV/Å. One that does neither in 1.6 ps or 700 steps, or that nears the slab's next image, counts as not leaving. One that is clear counts as leaving if it has energy to spare. That is its kinetic energy along the normal, less the binding that remains and the numerical drift of the total energy, of which a hot molecule, or one with atoms that weren't kicked, is charged only its rise's share. The binding comes from the slab and the fragment calculated apart, each neutral and as it stands. Kicks are tried until one that takes it off and one that doesn't lie within 6%. That assumes that a stronger kick never does less, which can fail where the atom runs into others or can take them with it. Where that seemed likely, a weaker kick was tried too.", "limits": "This is one site and one direction, and counts only the first flight. What leaves is taken to be neutral, and the electrons stay in their lowest state that was found. Their total spin is free to change, which a real flight may be too quick for, and would then cost more. There are no vibrations, which would spread the threshold, and no spin–orbit coupling, which would lower it for a heavy open-shell atom. It isn't the ion energy at which sputtering begins, since an ion passes on only part of its energy, and that has to be turned outwards.", "check_against_measurements": "Three thresholds in r²SCAN were checked against electron-beam damage. A threshold's largest part is the energy to free an atom, which was checked by 24 elements' cohesive energies, without zero-point or spin–orbit terms. In r²SCAN those are a mean of 0.36 eV (6%) off, and the differences between elements 0.51 eV (25%), of which 94% have the right sign. The three thresholds meet the marks that were set beforehand, and those differences miss theirs, of 20%. Neither check has a surface of this sort, so it's unchecked.", "slab": "Hf₂₈F₉H₁₅O₅₉, over 119 Å². The slab was cut from a glass that the learned potential PET-MAD-S 1.6 quenched from the melt, and that r²SCAN+rVV10 relaxed to zero stress. Its lower part is held, and carries three split water molecules. That potential placed the water, and annealed the slab, and r²SCAN+rVV10 then chose among several forms. Of the surface before its modification: This is one patch of 1.2 nm² of one glass, whose sites differ from each other and from other patches'. The modified layer is the lowest, in r²SCAN+rVV10 in our DFT code, of those that learned potentials proposed after 12,848 trial structures. A plasma leaves a layer that is less ordered, and often thicker. Its lattice is r²SCAN+rVV10's, from our DFT code. Its free atoms were relaxed in r²SCAN in VASP, to a largest force of 0.04 eV/Å.", "threshold_in_r²SCAN": {"eV": 10.2, "between_eV": [9.946, 10.49], "found": "as the middle of those two kicks, to within 2.7%", "the_Hf_leaves_just_above_it_as": "HfF₃(OH)"}, "the_kicked_atoms": {"about": "In r²SCAN, before the kick. Bonds are judged by distance, up to 1.25 times the covalent radii's sum, but none is counted between a compound's cations, and only one for an H on a non-metal. Bader's charges scatter by about 0.1 e between like atoms.", "kicked_mass_Da": 234.5, "depth_of_the_Hf_under_the_highest_atom_Å": 1.45, "bonds_to_the_rest_Å": {"Hf–O": [2.13, 2.2], "Hf–F": [2.08, 2.15]}, "bonds_within_the_group_Å": {"Hf–O": [2.24], "Hf–F": [1.9, 1.99], "O–H": [0.97, 0.99]}, "Bader_charges_e": {"the_kicked_Hf": 2.75, "the_whole_group": 1.39, "mean_of_the_atoms_that_hold_it": {"F": -0.74, "O": -1.35}}, "the_slab's_gap_on_these_k_points_eV": 4.47}, "frozen_removal_energy": {"about": "The energy to take the kicked atoms far away with every atom frozen, theirs and the slab's, as single points on the r²SCAN structure. The slab and the free atoms are each neutral, and each the lowest that a few starting spins led to. The other methods start from r²SCAN's electronic states, and only rVV10 has long-range dispersion. Nothing relaxes, so it's more than a desorption energy.", "eV": {"r²SCAN": 15.51, "r²SCAN+rVV10": 15.84, "PBEsol": 15.1, "RPBE": 13.3, "HSE06": 15.6}, "the_methods": "agree that it costs energy", "spread_eV": 2.54, "spread_%_of_r²SCAN's": 16.4, "moments_in_r²SCAN_μB": {"free HfF₂(OH₂)": 0, "the slab that is left": 2.0}}, "trials_in_r²SCAN": [{"kick_eV": 8.454, "outcome": "the Hf turned back", "after_fs": 305, "steps_calculated": 205, "highest_rise_of_the_group's_centre_Å": 2.07, "drift_of_the_total_energy_%_of_the_kick": 7.3}, {"kick_eV": 9.946, "outcome": "HfF₃(OH)(OH₂) comes clear, but would fall back", "after_fs": 742, "steps_calculated": 601, "highest_rise_of_the_group's_centre_Å": 4.58, "binding_that_remains_eV": 0.08, "spare_eV": -0.04, "drift_of_the_total_energy_%_of_the_kick": 13.9}, {"kick_eV": 10.49, "outcome": "HfF₃(OH) leaves", "kicked_atoms_that_the_Hf_left_behind": ["H₂O"], "after_fs": 536, "steps_calculated": 418, "highest_rise_of_the_group's_centre_Å": 4.57, "binding_that_remains_eV": 0.07, "spare_eV": 0.17, "drift_of_the_total_energy_%_of_the_kick": 11.5}, {"kick_eV": 11.07, "outcome": "HfF₃(OH) leaves", "kicked_atoms_that_the_Hf_left_behind": ["H₂O"], "after_fs": 549, "steps_calculated": 456, "highest_rise_of_the_group's_centre_Å": 5.61, "binding_that_remains_eV": 0.04, "spare_eV": 0.73, "drift_of_the_total_energy_%_of_the_kick": 10.3}, {"kick_eV": 13.02, "outcome": "HfF₃(OH₂) comes clear, but would fall back", "after_fs": 323, "steps_calculated": 239, "highest_rise_of_the_group's_centre_Å": 4.44, "binding_that_remains_eV": 1.41, "spare_eV": -0.9, "gained_by_changes_of_spin_state_eV": 0.04, "drift_of_the_total_energy_%_of_the_kick": 4.7}, {"kick_eV": 13.74, "outcome": "HfF₃(OH) leaves", "after_fs": 280, "steps_calculated": 216, "highest_rise_of_the_group's_centre_Å": 4.65, "binding_that_remains_eV": -0.04, "spare_eV": 1.9, "drift_of_the_total_energy_%_of_the_kick": 6.1}, {"kick_eV": 13.99, "outcome": "HfF₃(OH) leaves", "kicked_atoms_that_the_Hf_left_behind": ["H"], "after_fs": 278, "steps_calculated": 216, "highest_rise_of_the_group's_centre_Å": 4.75, "binding_that_remains_eV": -0.11, "spare_eV": 2.17, "drift_of_the_total_energy_%_of_the_kick": 6.1}, {"kick_eV": 14.76, "outcome": "HfF₃(OH) leaves", "kicked_atoms_that_the_Hf_left_behind": ["H"], "after_fs": 253, "steps_calculated": 197, "highest_rise_of_the_group's_centre_Å": 4.73, "kinetic_energy_along_the_normal_eV": 2.72, "binding_that_remains_eV": -0.05, "spare_eV": 2.58, "drift_of_the_total_energy_%_of_the_kick": 4.8}, {"kick_eV": 22.01, "outcome": "HfF₃(OH₂) leaves", "after_fs": 200, "steps_calculated": 148, "highest_rise_of_the_group's_centre_Å": 5.93, "kinetic_energy_along_the_normal_eV": 9.13, "binding_that_remains_eV": 1.01, "spare_eV": 7.89, "gained_by_changes_of_spin_state_eV": 0.03, "drift_of_the_total_energy_%_of_the_kick": 2.3}], "the_slowest_flight_that_left": {"about": "In r²SCAN, after the kick of 10.49 eV. The rise, the kinetic energy and the pull are along the normal, for the centre of mass of the kicked atoms with any ligands that hung on them, less any that have broken away. Their moment is that within the PAW spheres, which hold only part of it.", "columns": ["fs", "rise_Å", "kinetic_energy_eV", "the_cell's_potential_energy_eV", "pull_back_eV_per_Å", "moment_μB"], "rows": [[17.8, 0.51, 8.63, 1.61, 6.0, 0.0], [38.8, 1.01, 5.29, 4.07, 7.0, 0.0], [68.8, 1.52, 2.5, 5.44, 2.26, 0.0], [107.8, 2.0, 1.3, 6.0, 2.22, 0.0], [172.46, 2.5, 0.45, 6.68, -1.26, 0.0], [276.88, 3.0, 6.61, 3.54, 0.0], [390.85, 3.5, 0.21, 5.93, 2.36, 0.0], [447.78, 4.01, 0.3, 6.93, -1.12, 0.0], [526.19, 4.51, 0.53, 6.81, -0.69, 0.0]], "hardest_pull_eV_per_Å": 7.0, "at_a_rise_of_Å": 1.01, "as_HfF₃(OH)_comes_clear": {"angle_from_the_normal_deg": 9, "kinetic_energy_of_its_sideways_motion_eV": 0.01, "kinetic_energy_of_its_rotation_and_vibration_eV": 1.61, "kinetic_energy_of_the_slab_eV": 3.21, "largest_move_of_an_atom_of_the_slab_Å": 6.8}}, "tests_of_the_method": {"The frozen removal energy in r²SCAN on a shifted 2×2 mesh": {"eV": 15.51, "difference_eV": 0.0, "difference_%": 0.0}}, "structure": {"about": "In Å, with atoms counted from 0.", "cell": [[11.045, 0.0, 0.0], [-0.301, 10.819, 0.0], [0.0, 0.0, 27.6]], "symbols": ["O", "O", "O", "Hf", "Hf", "O", "O", "O", "Hf", "O", "Hf", "Hf", "O", "O", "O", "O", "O", "Hf", "O", "Hf", "Hf", "O", "O", "O", "O", "O", "O", "Hf", "O", "O", "Hf", "O", "Hf", "Hf", "O", "Hf", "O", "O", "O", "Hf", "O", "H", "H", "O", "H", "H", "O", "H", "H", "O", "Hf", "O", "O", "O", "O", "O", "Hf", "Hf", "O", "O", "Hf", "O", "O", "Hf", "O", "O", "O", "O", "Hf", "O", "Hf", "O", "Hf", "O", "O", "O", "O", "Hf", "O", "Hf", "O", "Hf", "Hf", "O", "O", "O", "O", "Hf", "O", "O", "O", "O", "Hf", "F", "F", "F", "H", "F", "F", "F", "H", "H", "F", "H", "H", "F", "F", "H", "H", "H", "H"], "positions": [[4.261, 1.958, 4.916], [9.528, 8.735, 4.066], [10.165, 4.413, 4.75], [1.026, 4.792, 4.981], [-0.088, 9.996, 4.558], [4.146, 7.474, 2.655], [6.901, 8.256, 4.61], [1.971, 3.436, 3.627], [3.057, 7.979, 4.209], [5.046, 4.194, 6.951], [2.333, 1.742, 4.914], [5.618, 2.347, 6.356], [9.872, 0.572, 5.287], [7.57, 2.533, 5.751], [1.544, 9.102, 3.87], [0.983, 5.385, 6.872], [2.018, 6.307, 4.3], [8.725, 8.243, 5.782], [9.403, 6.454, 6.39], [8.717, 4.309, 6.109], [5.617, 9.168, 6.042], [10.53, 9.066, 6.431], [4.279, 2.08, 8.061], [5.564, 0.263, 6.567], [1.72, 0.124, 5.932], [3.958, 7.954, 6.117], [6.887, 7.56, 6.973], [8.797, 1.012, 6.78], [7.66, 9.826, 6.836], [9.74, 2.813, 7.216], [-0.152, 6.857, 7.828], [7.726, 4.499, 7.956], [0.732, 10.249, 7.7], [0.517, 3.438, 7.92], [1.548, 3.061, 6.13], [6.206, 5.764, 7.69], [1.466, 8.172, 7.661], [6.846, 1.814, 8.203], [5.192, 9.052, 8.168], [3.387, 7.977, 8.179], [6.962, 5.309, 5.578], [6.879, 6.044, 4.958], [6.892, 8.544, 3.691], [1.034, 0.885, 3.479], [0.503, 1.544, 3.021], [2.618, 3.776, 3.006], [4.565, 9.685, 4.312], [4.377, 10.627, 4.22], [3.936, 6.808, 2.0], [4.213, 6.125, 8.369], [4.021, 3.948, 8.828], [9.36, 8.072, 8.726], [10.007, 0.154, 8.2], [10.319, 5.044, 8.624], [5.794, 4.151, 9.796], [2.832, 10.182, 8.558], [5.199, 0.321, 8.656], [7.322, 8.714, 8.758], [1.004, 1.487, 8.355], [3.749, 3.048, 10.782], [7.574, 3.123, 9.545], [-0.083, 3.101, 10.216], [0.369, 6.903, 9.952], [5.4, 3.355, 11.881], [6.748, 6.845, 9.452], [0.434, 9.833, 9.697], [4.384, 0.227, 10.556], [6.653, 10.465, 9.566], [10.749, 1.004, 9.947], [8.35, 4.677, 10.765], [10.314, 5.138, 10.597], [8.859, 1.674, 10.163], [2.267, 10.103, 10.676], [2.057, 4.022, 9.158], [6.626, 2.024, 11.09], [7.94, 8.705, 10.786], [2.912, 8.13, 10.223], [10.033, 8.551, 10.647], [6.158, 5.27, 12.274], [7.45, 6.586, 11.311], [4.708, 1.52, 12.795], [7.626, 10.993, 11.265], [6.356, 0.972, 14.143], [1.533, 1.104, 11.042], [9.607, 10.47, 11.307], [6.54, -0.547, 12.657], [0.967, 4.993, 11.699], [1.806, 3.119, 11.145], [9.453, 6.794, 11.597], [4.302, 4.034, 13.777], [4.509, 10.244, 14.643], [0.782, 8.565, 11.909], [1.986, 6.772, 11.421], [3.109, -0.816, 12.604], [2.071, 2.943, 13.098], [7.34, 0.251, 15.595], [5.716, 5.693, 13.027], [6.655, 2.952, 13.586], [3.531, 5.594, 11.081], [5.193, 1.964, 15.41], [4.653, 3.487, 14.518], [3.807, 1.532, 13.151], [2.483, 7.045, 13.245], [4.012, 10.434, 15.451], [3.87, 10.033, 13.921], [6.652, 7.636, 12.791], [8.238, 1.117, 13.12], [0.879, 8.821, 12.837], [4.659, 0.629, 11.427], [6.483, -1.516, 12.797], [3.338, 3.846, 13.747]], "held_atoms": [0, 1, 2, 3, 4, 5, 6, 7, 8, 9, 10, 11, 12, 13, 14, 15, 16, 17, 18, 19, 20, 21, 22, 23, 24, 25, 26, 27, 28, 29, 30, 31, 32, 33, 34, 35, 36, 37, 38, 39, 40, 41, 42, 43, 44, 45, 46, 47, 48], "kicked_atoms": [82, 90, 103, 104, 95, 99], "direction_of_the_kick": [0, 0, 1], "moves_of_over_0.2_Å_by_the_end_of_the_trial_at_10.49_eV": {"O 54": [0.01, 0.28, -0.14], "O 59": [0.12, -0.1, -0.39], "Hf 63": [-0.14, 0.42, -0.32], "O 66": [0.19, -0.05, 0.14], "Hf 72": [0.19, 0.13, 0.09], "O 74": [-0.13, 0.29, -0.06], "O 78": [-0.07, 0.17, 0.1], "O 80": [1.32, 1.98, 6.57], "Hf 81": [0.17, -0.11, -0.05], "Hf 82": [0.23, 0.71, 4.88], "O 83": [0.17, 0.27, 0.02], "O 84": [0.2, 0.04, 0.03], "O 85": [-0.11, -0.15, -0.26], "Hf 87": [0.2, 0.25, -0.09], "O 89": [1.85, -1.28, -0.21], "O 90": [5.06, 3.69, -0.04], "O 91": [-0.1, -0.18, 0.13], "F 94": [1.51, 0.78, -0.46], "F 95": [0.76, 1.16, 4.34], "H 96": [0.09, 0.42, -0.01], "F 97": [-1.82, -1.94, 5.68], "F 99": [2.18, -0.4, 1.96], "H 100": [2.14, -1.54, -1.23], "H 101": [1.41, 2.45, 6.38], "H 103": [5.31, 2.7, -1.35], "H 104": [5.49, 3.69, 1.6], "F 105": [0.29, -0.04, 0.11], "F 106": [-0.14, -0.16, -0.13], "H 108": [0.93, -0.99, 0.48], "H 109": [-0.15, -0.12, -0.12], "H 110": [2.65, -1.32, 0.74]}}, "run_times": ["r²SCAN relaxation in VASP (111 atoms): 446 s on 32 vCPUs (AMD EPYC).", "single point in VASP (r²SCAN), 12 runs (102 to 111 atoms): 179 to 1,684 s each on 32 vCPUs (AMD EPYC, Intel Xeon).", "single points of a free atom or molecule in VASP, in several spin states (r²SCAN), 9 runs (6 to 9 atoms): 130 to 830 s each on 16 vCPUs (AMD EPYC, Intel Xeon).", "a leg of a r²SCAN trajectory in VASP, 40 runs (111 atoms): 325 to 7,863 s each on 32 vCPUs (AMD EPYC, Intel Xeon).", "single points in VASP (r²SCAN, r²SCAN+rVV10, PBEsol, RPBE), 2 runs (105 to 111 atoms): 221 to 1,220 s each on 32 vCPUs (AMD EPYC, Intel Xeon).", "single points of a free atom or molecule in VASP, in several spin states (r²SCAN, r²SCAN+rVV10, PBEsol, RPBE) (6 atoms): 510 s on 16 vCPUs (AMD EPYC).", "r²SCAN single point in VASP, with Bader's charges by critic2 (111 atoms): 283 s on 32 vCPUs (AMD EPYC).", "single points in VASP (r²SCAN, HSE06), 2 runs (105 to 111 atoms): 1,145 to 1,820 s each on 32 vCPUs (AMD EPYC).", "single points of a free atom or molecule in VASP, in several spin states (r²SCAN, HSE06) (6 atoms): 466 s on 16 vCPUs (Intel Xeon)."]}